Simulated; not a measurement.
{"material": "amorphous Zn₆₁Hf₂₄Mg₁₅ oxide", "family": "amorphous oxide semiconductors", "design": {"base": "Zn", "second": "Hf", "second_percent": 24, "third": "Mg", "third_percent": 15, "fourth": null, "fourth_percent": 0}, "nominal_atomic_percent": {"Hf": 10.71, "Mg": 6.7, "O": 55.36, "Zn": 27.23}, "method": "One cell of this glass, which learned potentials quenched from the melt and DFT then relaxed. One cell's values scatter about the glass's. Springs kept the hot anions from pairing. So fast a quench leaves more disorder than a real glass has, and the composition may really crystallise or unmix. VASP then calculated the cells in r²SCAN+rVV10 at one k-point, without spin. A cell counts as relaxed if no force is over 0.15 eV/Å. A learned potential proposes how the ions follow a strain or a field, and directions in which it slides are pinned. That can leave one cell's modulus a fifth too high. The moduli are Voigt's averages, an upper bound. Neighbours are counted within 1.32 times the cation's usual distance to its three nearest anions, and their means are over the cations. The mean bond length averages each kind of bond's median. The formation energy is from the elements' crystals and molecules, whose runs had their own cutoff and k-meshes, with no correction. The electrons' responses are plain r²SCAN's. The spectrum is of independent electrons on a finer mesh, with the empty bands raised by HSE06's shift. Tauc's line is fitted where α is 30,000 to 200,000 per cm, and no gap is given where it ends well below the cells' lowest transitions. The index is at 633 nm, from ε∞ in a finite field, with that spectrum's dispersion.", "check_against_measurements": {"summary": "Against measurements on dense films and bulk glasses of oxides and oxynitrides, this method's mean error, and its root-mean-square error in a change, were: density 1% low and 5% (45 cases); Young's modulus 18% low and 21% (29 cases); index 1% high and 3% (34 cases); dielectric constant κ 3% low and 37% (76 cases); Tauc gap 13% low and 23% (31 cases, and 1 with no value). Over amorphous materials of all sorts, they were 1% high and 2% for 50 bond lengths, and 1% high and 13% for 53 coordination numbers. No formation energy or thermal conductivity was compared.", "properties": {"density": {"bar": "met", "least_change_taken_as_resolved": "12%"}, "Young's modulus": {"bar": "missed, with an error in a change of 21% (23% among films), against a bar of 11% and 64% for predicting no change", "least_change_taken_as_resolved": "26%"}, "refractive index": {"bar": "missed, with an error in a change of 4.1% among films, against a bar of 3.5% and 19% for predicting no change", "least_change_taken_as_resolved": "7%"}, "dielectric constant κ": {"bar": "missed, with an error in a change of 37% (45% among films), against a bar of 15% and 90% for predicting no change", "least_change_taken_as_resolved": "57%"}, "mean bond length": {"bar": "missed, with an error in a change of 2.7% among films, against a bar of 2% and 22% for predicting no change", "least_change_taken_as_resolved": "4%"}, "mean coordination number": {"bar": "missed, with an error in a change of 13% (15% among films), against a bar of 10% and 69% for predicting no change", "least_change_taken_as_resolved": "17%"}}}, "atoms_in_the_cell": {"Hf": 11, "Mg": 7, "O": 57, "Zn": 28}, "density_g_per_cm3": 6.373, "youngs_modulus_gpa": 106.879, "mean_coordination": 4.696, "mean_bond_length_angstrom": 2.021, "formation_energy_ev_per_atom": -2.378, "static_dielectric_constant": 14.038, "refractive_index": 1.975, "bulk_modulus_gpa": 116.814, "shear_modulus_gpa": 39.658, "electronic_dielectric_constant": 3.767, "hse06_gap_between_levels_at_gamma_ev": 3.398, "failures": [], "structure_from_the_learned_potential": {"cubic_cell_side_angstrom": 10.855, "positions_angstrom": {"Hf": [[8.966, 5.755, 6.478], [8.217, 1.109, 1.984], [5.411, 9.343, 7.413], [4.847, 5.293, 0.351], [5.717, 10.291, 2.487], [2.62, 1.551, 3.99], [10.399, 6.488, 3.58], [8.685, 5.651, 0.227], [1.074, 4.949, 0.347], [10.832, 10.358, 4.006], [0.752, 3.045, 7.876]], "Mg": [[2.83, 10.322, 1.606], [10.721, 3.059, 2.349], [5.084, 2.507, 2.36], [6.564, 8.822, 0.068], [9.429, 9.123, 1.576], [5.471, 1.95, 10.354], [2.18, 4.733, 3.148]], "O": [[10.515, 8.464, 3.18], [10.671, 6.461, 10.475], [8.911, 6.012, 2.308], [4.087, 5.76, 2.2], [6.034, 0.425, 6.838], [3.649, 9.646, 8.689], [5.586, 3.556, 6.731], [6.922, 0.646, 3.629], [3.474, 3.302, 3.728], [2.034, 10.305, 3.577], [10.323, 9.397, 10.662], [8.023, 7.465, 10.324], [7.049, 2.1, 9.194], [6.84, 4.99, 0.877], [0.759, 9.856, 6.044], [4.064, 0.788, 2.709], [1.636, 3.484, 1.676], [8.377, 4.484, 9.478], [10.529, 2.126, 6.498], [8.639, 6.931, 4.858], [9.843, 10.853, 2.388], [8.52, 4.059, 5.545], [3.198, 1.097, 5.809], [7.267, 5.828, 7.509], [6.865, 8.895, 6.057], [9.025, 10.312, 8.044], [4.796, 9.851, 0.781], [1.072, 6.139, 2.141], [0.167, 6.536, 5.634], [2.018, 0.634, 0.236], [9.19, 10.428, 5.248], [4.389, 3.224, 0.612], [6.385, 1.429, 1.198], [4.994, 7.295, 7.806], [2.84, 5.818, 10.715], [10.468, 4.717, 7.609], [0.84, 1.05, 8.649], [8.874, 2.757, 2.928], [0.583, 1.627, 3.855], [6.183, 3.704, 3.466], [1.605, 3.597, 9.709], [7.513, 9.731, 1.553], [2.858, 6.02, 4.577], [5.394, 8.659, 3.559], [5.314, 7.259, 10.642], [10.055, 4.134, 0.704], [5.601, 6.207, 5.005], [3.77, 8.741, 6.104], [5.106, 4.757, 9.182], [4.014, 1.882, 8.878], [2.311, 3.917, 7.025], [9.541, 7.568, 7.66], [1.386, 7.641, 8.406], [9.354, 1.369, 0.25], [2.364, 8.605, 0.704], [6.554, 9.508, 9.054], [0.274, 4.452, 4.016]], "Zn": [[1.609, 5.223, 5.771], [7.415, 0.413, 8.453], [0.019, 6.253, 8.595], [2.778, 7.03, 1.648], [2.683, 0.439, 9.14], [5.381, 5.614, 6.811], [6.851, 7.614, 4.525], [0.094, 0.427, 10.478], [10.031, 2.982, 4.863], [8.751, 8.961, 6.491], [9.052, 8.781, 9.275], [7.266, 10.849, 5.344], [4.673, 4.94, 3.892], [3.491, 3.834, 8.689], [8.702, 2.785, 10.156], [6.483, 6.786, 9.069], [4.641, 1.83, 6.969], [2.624, 2.439, 0.373], [6.769, 3.9, 8.399], [2.621, 10.103, 5.598], [0.463, 8.114, 6.698], [3.947, 8.642, 10.36], [4.091, 7.518, 4.602], [7.75, 4.408, 2.643], [3.14, 7.788, 7.835], [0.932, 8.186, 10.367], [6.747, 3.501, 5.245], [10.518, 0.301, 7.133]]}}, "structure_relaxed_by_dft": {"cubic_cell_side_angstrom": 10.831, "positions_angstrom": {"Hf": [[8.952, 5.737, 6.472], [8.205, 1.098, 1.977], [5.388, 9.335, 7.386], [4.845, 5.283, 0.352], [5.707, 10.28, 2.491], [2.618, 1.556, 3.974], [10.402, 6.474, 3.588], [8.663, 5.659, 0.247], [1.063, 4.934, 0.349], [10.818, 10.335, 3.992], [0.747, 3.018, 7.85]], "Mg": [[2.835, 10.295, 1.601], [10.71, 3.046, 2.352], [5.08, 2.503, 2.35], [6.547, 8.809, 0.086], [9.421, 9.098, 1.566], [5.456, 1.936, 10.326], [2.21, 4.736, 3.12]], "O": [[10.521, 8.444, 3.168], [10.644, 6.448, 10.459], [8.907, 5.99, 2.326], [4.044, 5.716, 2.195], [6.002, 0.435, 6.831], [3.638, 9.63, 8.66], [5.57, 3.554, 6.719], [6.9, 0.668, 3.632], [3.483, 3.298, 3.723], [2.047, 10.276, 3.562], [10.297, 9.383, 10.628], [8.01, 7.469, 10.339], [7.033, 2.108, 9.177], [6.825, 4.988, 0.894], [0.758, 9.836, 6.017], [4.067, 0.79, 2.71], [1.644, 3.471, 1.674], [8.351, 4.516, 9.462], [10.465, 2.117, 6.487], [8.636, 6.947, 4.854], [9.839, 10.827, 2.364], [8.484, 4.064, 5.52], [3.18, 1.108, 5.798], [7.256, 5.838, 7.495], [6.834, 8.872, 6.033], [8.981, 10.279, 7.999], [4.792, 9.838, 0.781], [1.074, 6.126, 2.126], [0.16, 6.506, 5.644], [2.007, 0.627, 0.246], [9.166, 10.397, 5.212], [4.39, 3.22, 0.609], [6.367, 1.411, 1.188], [4.982, 7.276, 7.794], [2.829, 5.798, 10.678], [10.434, 4.681, 7.596], [0.823, 1.036, 8.627], [8.876, 2.735, 2.95], [0.583, 1.618, 3.85], [6.182, 3.682, 3.446], [1.588, 3.574, 9.682], [7.509, 9.72, 1.567], [2.841, 6.015, 4.569], [5.375, 8.628, 3.537], [5.307, 7.244, 10.634], [10.022, 4.113, 0.711], [5.592, 6.19, 4.983], [3.763, 8.717, 6.091], [5.09, 4.749, 9.167], [3.99, 1.882, 8.88], [2.315, 3.872, 6.994], [9.521, 7.547, 7.659], [1.386, 7.611, 8.392], [9.311, 1.365, 0.238], [2.362, 8.596, 0.694], [6.531, 9.471, 9.038], [0.293, 4.443, 4.007]], "Zn": [[1.598, 5.17, 5.739], [7.393, 0.421, 8.439], [0.019, 6.225, 8.574], [2.777, 7.025, 1.626], [2.66, 0.429, 9.12], [5.375, 5.61, 6.791], [6.836, 7.593, 4.496], [0.087, 0.437, 10.463], [9.981, 2.95, 4.837], [8.728, 8.907, 6.438], [9.019, 8.771, 9.247], [7.25, 0.004, 5.348], [4.677, 4.919, 3.893], [3.465, 3.845, 8.685], [8.677, 2.812, 10.147], [6.48, 6.806, 9.046], [4.603, 1.845, 6.97], [2.621, 2.432, 0.354], [6.759, 3.907, 8.378], [2.628, 10.078, 5.558], [0.465, 8.102, 6.69], [3.947, 8.632, 10.328], [4.075, 7.5, 4.577], [7.756, 4.401, 2.664], [3.133, 7.76, 7.815], [0.925, 8.169, 10.344], [6.721, 3.452, 5.227], [10.478, 0.287, 7.108]]}}, "run_times": ["melt and quench on the learned potential PET-MAD-S 1.6 (with VASP's single points, to correct its pressure), 6 runs (98 to 103 atoms): 2,176 to 4,044 s each on 16 vCPUs (AMD EPYC, Intel Xeon).", "r²SCAN+rVV10 relaxation in VASP, 6 runs (98 to 103 atoms): 553 to 2,120 s each on 16 vCPUs (AMD EPYC, Intel Xeon).", "r²SCAN response to a field in VASP, 4 runs (99 to 103 atoms): 1,859 to 2,224 s each on 16 vCPUs (AMD EPYC).", "r²SCAN+rVV10 force constants in VASP, 4 runs (99 to 103 atoms): 1,534 to 2,484 s each on 16 vCPUs (AMD EPYC, Intel Xeon).", "r²SCAN+rVV10 elastic constants in VASP, 6 runs (98 to 103 atoms): 1,840 to 3,069 s each on 16 vCPUs (AMD EPYC, Intel Xeon).", "HSE06 levels in VASP, 4 runs (99 to 103 atoms): 292 to 452 s each on 16 vCPUs (AMD EPYC, Intel Xeon).", "r²SCAN optical spectrum in VASP, 4 runs (99 to 103 atoms): 1,165 to 3,802 s each on 16 vCPUs (AMD EPYC, Intel Xeon)."]}